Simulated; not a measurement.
{"formula": "Ba4Zr3O10", "space_group": "I4/mmm", "property": "point defect", "of": {"defect": "Nb on Zr's site", "site": ["Zr", "2a", 0, 0, 0]}, "method": {"name": "DD-RSH-CAM supercell at one k-point, with the atoms held where r²SCAN left them after a search in PBEsol, and corrected for its size", "program": "VASP 6.6.1, with our DFT code for the band gap and the permittivities, and pydefect 0.10.1 for the correction", "known_error": "Seventeen donors' levels were 0.19 eV from measured ones on average, but the six deeper than 0.1 eV were 0.4 off and the worst 1.7."}, "notes": ["VASP then ran DD-RSH-CAM on six of the defect's structures and on the perfect cell, with the atoms held. Those are the states that were stable in r²SCAN or might become so, with any other spin that lay lowest in PBEsol but that neither of the two could hold, and the hybrid hasn't tested any other charge. The valence-band top is the perfect cell's highest level, moved by r²SCAN's step from its k-point to the true top, and the gap of 5.9 eV is DD-RSH-CAM's by our DFT code. DD-RSH-CAM's share of exact exchange falls from 100% at short range to 23% at long range, which is the inverse of the crystal's electronic permittivity, and is half way between at 0.3 Å. Where a band edge is made of d levels whose shell isn't full, DD-RSH-CAM's gap can be far too wide: by 1 to 3 eV in the monoxides from MnO to NiO (Liu et al., 2020, J. Phys.: Condens. Matter 32, 015502). In our tests it is 0.7 eV too wide in TiO₂, whose shell is empty, and in LiCoO₂, whose cobalt has no moment, it is 6.5 eV where HSE06 gives 4.2.", "Each charge's spin was chosen at a k-point that splits degenerate levels, and in PBEsol unless another came close there, so a higher one may be the true one. Only the nearest neighbours are listed, so longer bonds may be left out.", "The remaining notes are on the crystal's structure and ground state.", "The gap in r²SCAN is typically 20 to 30% too narrow, by our tests."], "caution": "Some of these results are doubtful; see the notes after them.", "values": {"host_band_gap_eV": 5.9, "stable_charges": [1, 0, -1, -2], "further_charges_may_be_stable": true, "transition_levels": [{"charges": "+1/0", "above_valence_band_eV": 4.51, "below_conduction_band_eV": 1.39}, {"charges": "0/-1", "above_valence_band_eV": 5.16, "below_conduction_band_eV": 0.74}, {"charges": "-1/-2", "above_valence_band_eV": 5.61, "below_conduction_band_eV": 0.29}]}, "structure": {"cell": {"a": 4.204, "c": 30.258}, "sites": [["Ba", "4e", 0, 0, 0.2963], ["Ba", "4e", 0, 0, 0.4311], ["Zr", "2a", 0, 0, 0], ["Zr", "4e", 0, 0, 0.1399], ["O", "4c", 0, 0.5, 0], ["O", "4e", 0, 0, 0.0695], ["O", "4e", 0, 0, 0.2089], ["O", "8g", 0, 0.5, 0.139]], "relaxed_in": "r²SCAN", "starting_structure": "a calculated one from the Alexandria database"}, "ground_state": {"method": "r²SCAN", "program": "our DFT code", "energy_above_hull_meV_per_atom": 0, "magnetic_order": "none"}, "notes_on_the_results": {"notes": ["Charges from +1 to −3 were calculated, in a supercell of 85 atoms whose images lie 9.4 Å apart. There, at one mean-value k-point, away from Γ, VASP relaxed 19 defect structures with PBEsol, and then, with r²SCAN, the best at each charge that the defect held. A relaxation stops, often at its first step in the second functional, once it is predicted to gain under 4 meV more in the first or 8 meV in the second, and that gain is counted. One that runs out of steps may have up to 50 meV left. The size correction (after Kumagai and Oba) uses a static permittivity of 28 to 47 by axis. Of two sites it is on the one that is lowest at a charge of +1, by 0.01 eV in PBEsol. Its other charges were started only there, and on another site its levels may differ.", "As the Fermi level rises through the gap, the defect's charge goes from +1 to 0, then −1, then −2. (+1/0) lies 4.51 eV above the valence-band top and 1.39 eV below the conduction-band bottom. (0/−1) lies 5.16 eV above the valence-band top and 0.74 eV below the conduction-band bottom. (−1/−2) lies 5.61 eV above the valence-band top and 0.29 eV below the conduction-band bottom.", "Counting from the valence-band top, the study from r²SCAN's energies, in HSE06's gap of 4.7 eV, has (+1/0) at 3.63 eV. That puts (+1/0) 1.06 eV below HSE06's conduction-band bottom. That study's energy at a charge of 0 isn't plain r²SCAN's, whose self-interaction tends to spread a carrier. The trapped electron's energy is taken from its orbital, as calculated in the same structure without that carrier. Not all of that study's levels are settled.", "At a charge of +1, it has 6 O at 2.01 to 2.04 Å, where Zr had 6 O at 2.10 Å. At a charge of 0, with one unpaired electron and 84% of the atoms' spin on one Nb, it has 6 O at 2.02 to 2.10 Å, where Zr had 6 O at 2.10 Å. At a charge of −1, with two unpaired electrons and 86% of the atoms' spin on one Nb, it has 6 O at 2.11 to 2.16 Å, where Zr had 6 O at 2.10 Å. At a charge of −2, with three unpaired electrons and 72% of the atoms' spin on one Nb, it has 6 O at 2.16 Å, where Zr had 6 O at 2.10 Å.", "In DD-RSH-CAM some of the charge is in a band at a charge of −3, so that state is left out.", "At a charge of −2, DD-RSH-CAM leaves a force of 1.0 eV/Å, net of any in the perfect cell, on an atom, so that state might gain up to some tenths of an eV by relaxing. With self-interaction taken out, the study in r²SCAN traps an electron 1.06 eV from the conduction-band bottom, at a charge of 0. Methods can differ by half an eV or more on such a carrier, even on one structure.", "Where Nb has a partly filled d or f shell, its levels are less sure, since its structures and spins come from semilocal functionals, and a hybrid too can misplace such a shell. That near the conduction-band bottom, and at so high a charge, (−1/−2) may not lie in the gap at all, given the error of the correction for the cell's size.", "No starting structure put a second electron into the first one's distortion, so a state with two may lie lower than any here, which would deepen its level or add one."]}, "run_times": {"this_property": ["Our DFT code, r²SCAN DFPT permittivity and Born charges with their ground state (17 atoms, 49 k-points, further k-points of its own for the field's response): 11 s on 16 vCPUs (AMD EPYC).", "Our DFT code, RPA@r²SCAN dielectric matrix at one q-point with its ground state (17 atoms, 9 k-points, 1,116 empty bands, 150 eV screening cutoff): 40 s on 16 vCPUs (Intel Xeon).", "Our DFT code, DD-RSH-CAM single point (17 atoms, 25 k-points): 32 s on 16 vCPUs (Intel Xeon).", "Our DFT code, DD-RSH-CAM's screened stand-in single point with band energies (17 atoms, 25 k-points, bands at 3 k-points): 1.7 min on 16 vCPUs (Intel Xeon).", "Our DFT code, r²SCAN single point (17 atoms, 49 k-points): 16 s on 4 vCPUs (Intel Xeon Platinum 8124M).", "Our DFT code, HSE06 single point with band energies (17 atoms, 25 k-points, bands at 3 k-points): 31 s on 16 vCPUs (AMD EPYC).", "Our DFT code, r²SCAN single point with band energies (17 atoms, 81 k-points, bands at 4 k-points): 5 s on 16 vCPUs (AMD EPYC).", "Our DFT code, r²SCAN DFPT Γ-point phonons, permittivity and Born charges with their ground state (17 atoms, 49 k-points, further k-points of its own for the field's response): 30 s on 16 vCPUs (AMD EPYC).", "pydefect, finite-size charge corrections, 34 runs: 2 to 8 s each on 4 vCPUs (AMD EPYC), summing to 1.7 min.", "Its runs, timed or not, include those on the perfect crystal, and the semilocal search for the defect's structures."]}}